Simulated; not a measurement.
{"formula": "LiVO2", "space_group": "C2/m", "property": "effective masses", "method": {"name": "r²SCAN+U without spin–orbit coupling or phonons, as the bare bands' conductivity masses, averaged over each edge's carriers at 300 K", "program": "The DFT code and BoltzTraP2 26.3.1"}, "notes": ["A carrier's mass is the harmonic mean over directions.", "The distance to the next band is the least at one k-point, among the states within 0.1 eV of the edge.", "The moments are held in their order, which a real crystal may have lost at 300 K. Another order, even of nearly the same energy, can halve or double a heavy mass.", "These masses can depend strongly on the U, and with the same U two codes differed by a quarter in one of our tests. Real carriers in such a crystal may hop as small polarons, which are left out.", "The remaining notes are on the crystal's structure and ground state.", "In our tests on oxides, the gap in r²SCAN with a U missed measured ones by 0.5 eV on average, and was about as often too wide as too narrow.", "r²SCAN+U can choose the wrong magnetic order, or give one to a crystal that really has none.", "With a U, an order of the d orbitals can distort a crystal far more than it really does."], "caution": "Some of these results are doubtful; see the notes after them.", "structure": {"cell": {"a": 5.087, "b": 2.905, "c": 5.153, "beta": 110.09}, "sites": [["Li", "2a", 0, 0, 0], ["V", "2d", 0, 0.5, 0.5], ["O", "4i", 0.2402, 0, 0.7315]], "relaxed_in": "r²SCAN+U (U = 1 eV on V)", "starting_structure": "a calculated one from the Materials Project"}, "values": {"electron_mass_mₑ": 3.1, "electron_masses_by_direction_mₑ": {"at 3° from the normal to the bc plane": 2.1, "along b": 3.6, "at 3° from c": 5.0}, "electron_density_of_states_mass_mₑ": 3.0, "effective_density_of_conduction_states_at_300_K_per_cm3": 1.3e+20, "distance_to_the_next_conduction_band_of_its_spin_eV": 1.04, "hole_mass_mₑ": 2.8, "hole_masses_by_direction_mₑ": {"at 11° from a": 1.4, "along b": 4.2, "at 11° from the normal to the ab plane": 7.8}, "hole_density_of_states_mass_mₑ": 3.6, "effective_density_of_valence_states_at_300_K_per_cm3": 1.7e+20, "distance_to_the_next_valence_band_of_its_spin_eV": 0.21}, "ground_state": {"method": "r²SCAN+U", "program": "dft", "energy_above_hull_meV_per_atom": 0, "magnetic_order": "antiferromagnetic", "kind_of_order_is_decided_in_this_method": false}, "notes_on_the_results": {"notes": ["The gap of these bands, 1.01 eV, is well under HSE06's, 2.39, but HSE06 can overstate the gaps of such compounds, so either may be the nearer.", "The magnetic cell is twice as large as the crystal's primitive cell. That folds the bands, so the next band can be the same one, brought from another wavevector.", "The remaining notes are on the crystal's structure and ground state.", "The crystal's relaxation began in space group R-3m with 4 atoms in the primitive cell, and didn't keep that symmetry.", "The magnetic order is undecided, since the states that were compared may fill their orbitals differently."], "on_the_method": {"known_error": "We have no test on magnets or on bands as narrow as its electrons', whose masses depend strongly on the functional and the U, and whose real carriers often hop as small polarons."}}, "run_times": {"this_property": ["r²SCAN+U single point with band energies, 5 runs (8 atoms, 560 k-points, spin-polarised): from 7 s (bands at 200 k-points) to 10 s (bands at 320 k-points) on 16 vCPUs (AMD EPYC), summing to 42 s.", "BoltzTraP2, band interpolation and Boltzmann transport (8 atoms, 6 bands, 693 irreducible k-points): 15 s on 4 vCPUs (Intel Xeon).", "Together these used 12 vCPU-minutes."]}}